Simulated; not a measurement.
{"formula": "Au2Zn4Sn", "space_group": "P4_2/mnm", "property": "Mössbauer parameters", "of": {"nucleus": "197Au"}, "method": {"name": "r²SCAN", "program": "dft", "known_error": "Those of linear gold(I) were 11 to 38% too small, and those of square-planar gold(III) up to 1.9 mm/s off, most of all where the measured one is near zero."}, "notes": ["Spin–orbit coupling is left out, which can move the gradients at and beside Au and Sn. In our tests it moved some heavy elements' by next to nothing, and Bi's in Bi₂Se₃ by over half.", "The line was fitted to shifts from −1.47 to +2.45 mm/s, so one outside that range may be further off."], "caution": "The crystal's structure or ground state is in some doubt; see the notes after the results.", "structure": {"cell": {"a": 8.646, "c": 3.351}, "sites": [["Au", "4f", 0.2949, 0.2949, 0], ["Zn", "8i", 0.1629, 0.5669, 0], ["Sn", "2a", 0, 0, 0]], "relaxed_in": "r²SCAN", "starting_structure": "a calculated one from the Alexandria database"}, "values": {"sites": {"Au": {"isomer_shift_mm_per_s": null, "quadrupole_splitting_mm_per_s": -2.31, "Vzz_1e21_V_per_m2": -21.7, "asymmetry": 0.17, "Vzz_axis": "at right angles to c"}}}, "ground_state": {"method": "r²SCAN", "program": "dft", "energy_above_hull_meV_per_atom": 99, "magnetic_order": "none"}, "notes_on_the_results": {"notes": ["The parameters are for atoms at rest. Velocities are for the γ ray of 77.3 keV. The splitting has the sign of eQVzz, for the ground level's tabulated quadrupole moment Q of +547 mb (Stone, IAEA, INDC(NDS)-0833, 2021).", "At Au the isomer shift comes out as +3.57 mm/s.", "By Löwdin's projections in the DFT code, Au's d orbitals hold 9.74 electrons, and dxy + dx²−y² − (dxz + dyz)/2 − dz² is +0.01, with z along the axis of Vzz. These counts move charge from anions to cations, so they compare only between sites with like neighbours, and to about 0.03 electron. A positive imbalance makes Vzz more positive, but uneven p orbitals, which aren't counted, often outweigh it.", "The isomer shift is against a source in Pt, from the density at the nucleus by a straight line that is fitted to the measured shifts of 12 sites. It misses those by nearly a fifth of their range, so the shift isn't given as a value.", "The remaining notes are on the crystal's structure and ground state.", "Started from a learned potential's guess instead, DFT relaxes the crystal into another form, with space group P4_2/mnm and 17.73 Å³ per atom, which is 15 meV per atom lower, and which the energy above the hull doesn't count."]}, "run_times": {"this_property": ["r²SCAN single point with electric field gradients (14 atoms, 792 k-points): 80 s on 4 vCPUs (Intel Xeon).", "r²SCAN single point with electric field gradients on a coarser k-mesh as a check (14 atoms, 320 k-points): 91 s on 4 vCPUs (Intel Xeon).", "r²SCAN single point (14 atoms, 320 k-points): 56 s on 4 vCPUs (Intel Xeon).", "Together these used 15 vCPU-minutes."]}}